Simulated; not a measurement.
{"formula": "SrCaLaBiO6", "space_group": "Pc", "property": "phonon spectrum", "method": {"name": "harmonic phonons by finite displacements in r²SCAN", "program": "The DFT code for the forces and phonopy 4.13 for the interpolation, with our own scripts for the force constants and sums", "known_error": "In our tests of r²SCAN on insulators without moments, the highest optical frequency at Γ, without any longitudinal shift, was typically 1.3% from the measured one (91 crystals) and the entropy at 298 K 1.2% (62), with nine in ten within about 6 and 4%, but one soft polar mode was 30% too low."}, "notes": ["The force constants are from frozen waves at 8 distinct wavevectors, on a superlattice that is at least 11 Å across.", "The LO–TO splitting is from Born charges and ε∞ found by perturbation theory with r²SCAN.", "The optical frequencies at Γ are without the shift of the longitudinal modes.", "The sums over the modes are given whether or not the crystal survives to each temperature, and leave out anharmonicity and thermal expansion.", "An instability between the calculated wavevectors could be missed, as could a weak one to a uniform strain.", "The Debye temperature is that of a Debye spectrum with the same mean frequency, and can lie far from the usual one, which rests on the sound waves.", "The dispersion's lines are in the reciprocal axes of the conventional cell, and run from Γ up to the wave that doubles the primitive cell. A point with * is interpolated, which is least sure for the lowest branches, and can make a real mode imaginary. At ζ = 0 the longitudinal modes have their shift for that direction.", "Wavevectors q are in the reciprocal axes of the conventional cell.", "The vibrations are calculated without spin–orbit coupling, which can shift them with such heavy atoms.", "The remaining notes are on the crystal's structure and ground state.", "The gap in r²SCAN is typically 20 to 30% too narrow, by our tests."], "values": {"has_imaginary_modes": false, "highest_frequency_cm-1": 618, "optical_frequencies_at_gamma_cm-1": [69, 85, 96, 96, 106, 111, 113, 115, 120, 121, 129, 133, 143, 144, 153, 168, 190, 195, 208, 212, 219, 223, 233, 237, 242, 257, 257, 263, 266, 270, 271, 285, 310, 314, 320, 324, 330, 334, 354, 368, 375, 379, 407, 413, 446, 470, 485, 494, 508, 508, 515, 516, 539, 540, 576, 609, 610], "highest_longitudinal_frequency_at_gamma_cm-1": 618, "frequencies_at_zone_boundary_cm-1": {"q = (0, 0, 1/2)": [54, 54, 60, 60, 78, 78, 97, 97, 106, 106, 123, 123, 130, 130, 142, 142, 157, 157, 178, 178, 196, 196, 217, 217, 229, 229, 245, 245, 253, 253, 265, 265, 283, 283, 296, 296, 319, 319, 329, 329, 363, 363, 377, 377, 404, 404, 438, 438, 482, 482, 494, 494, 513, 513, 538, 538, 588, 588, 612, 612], "q = (1/2, 1/2, 1/2)": [64, 64, 69, 69, 86, 86, 100, 100, 102, 102, 118, 118, 125, 125, 134, 134, 140, 140, 165, 165, 194, 194, 209, 209, 224, 224, 240, 240, 259, 259, 278, 278, 284, 284, 306, 306, 321, 321, 337, 337, 352, 352, 357, 357, 408, 408, 448, 448, 494, 494, 510, 510, 525, 525, 535, 535, 584, 584, 609, 609], "q = (0, 1/2, 1/2)": [64, 64, 67, 67, 78, 78, 92, 92, 105, 105, 116, 116, 139, 139, 148, 148, 157, 157, 166, 166, 195, 195, 216, 216, 226, 226, 250, 250, 261, 261, 270, 270, 276, 276, 295, 295, 326, 326, 338, 338, 345, 345, 366, 366, 406, 406, 445, 445, 480, 480, 503, 503, 509, 509, 531, 531, 599, 599, 615, 615], "q = (0, 1/2, 0)": [67, 68, 74, 77, 80, 88, 93, 95, 103, 109, 111, 116, 122, 124, 139, 142, 152, 158, 169, 173, 199, 204, 210, 212, 221, 235, 246, 251, 259, 262, 267, 274, 274, 282, 290, 296, 320, 332, 333, 335, 353, 354, 356, 369, 400, 411, 443, 445, 480, 491, 501, 502, 511, 519, 529, 530, 593, 604, 613, 614], "q = (1/2, 0, 1/2)": [68, 68, 73, 73, 82, 82, 92, 92, 99, 99, 118, 118, 132, 132, 142, 142, 153, 153, 155, 155, 198, 198, 215, 215, 226, 226, 244, 244, 249, 249, 265, 265, 285, 285, 297, 297, 326, 326, 334, 334, 348, 348, 361, 361, 418, 418, 446, 446, 489, 489, 500, 500, 515, 515, 520, 520, 599, 599, 613, 613], "q = (1/2, 0, 0)": [70, 72, 73, 78, 78, 84, 86, 90, 97, 97, 105, 122, 134, 135, 143, 144, 152, 154, 162, 162, 183, 205, 218, 222, 227, 234, 235, 239, 241, 248, 272, 272, 275, 290, 292, 295, 328, 331, 332, 334, 345, 346, 362, 370, 412, 419, 435, 453, 477, 491, 494, 505, 516, 517, 520, 521, 595, 602, 614, 615], "q = (1/2, 1/2, 0)": [71, 76, 77, 80, 82, 84, 91, 92, 100, 103, 106, 113, 127, 129, 131, 132, 148, 148, 160, 165, 183, 197, 208, 221, 226, 229, 240, 245, 260, 265, 274, 279, 287, 290, 298, 300, 312, 320, 339, 339, 352, 352, 353, 358, 406, 416, 439, 452, 489, 497, 507, 511, 517, 526, 534, 534, 585, 587, 609, 612]}, "dispersion_cm-1": {"(ζ, 0, 0)": {"ζ = 0": [0, 0, 0, 70, 88, 96, 99, 106, 111, 113, 120, 121, 126, 129, 133, 144, 153, 159, 168, 190, 195, 208, 212, 219, 232, 237, 242, 248, 257, 258, 264, 266, 271, 271, 285, 310, 316, 323, 325, 330, 354, 368, 374, 379, 407, 413, 429, 446, 472, 486, 494, 508, 511, 516, 530, 539, 576, 606, 609, 612], "ζ = 1/4*": [44, 51, 70, 79, 81, 82, 90, 93, 103, 106, 113, 126, 130, 135, 142, 143, 148, 153, 162, 168, 194, 206, 212, 224, 230, 238, 239, 245, 255, 255, 260, 263, 280, 282, 288, 303, 317, 324, 328, 331, 356, 360, 363, 374, 407, 417, 434, 449, 484, 487, 489, 503, 514, 516, 524, 527, 591, 602, 612, 613], "ζ = 1/2": [70, 72, 73, 78, 78, 84, 86, 90, 97, 97, 105, 122, 134, 135, 143, 144, 152, 154, 162, 162, 183, 205, 218, 222, 227, 234, 235, 239, 241, 248, 272, 272, 275, 290, 292, 295, 328, 331, 332, 334, 345, 346, 362, 370, 412, 419, 435, 453, 477, 491, 494, 505, 516, 517, 520, 521, 595, 602, 614, 615]}, "(0, ζ, 0)": {"ζ = 0": [0, 0, 0, 71, 85, 95, 96, 107, 111, 113, 115, 120, 121, 131, 133, 143, 147, 162, 169, 190, 197, 212, 214, 220, 223, 233, 237, 243, 257, 259, 263, 267, 270, 275, 300, 314, 320, 324, 330, 334, 347, 368, 375, 375, 402, 407, 425, 446, 470, 485, 495, 508, 510, 515, 538, 540, 576, 608, 610, 618], "ζ = 1/4*": [39, 43, 70, 74, 87, 91, 95, 98, 100, 111, 115, 118, 120, 131, 136, 141, 151, 152, 171, 180, 200, 203, 210, 220, 221, 234, 247, 250, 256, 262, 265, 269, 270, 277, 294, 306, 320, 328, 330, 340, 345, 361, 367, 374, 395, 413, 434, 447, 474, 490, 500, 501, 511, 517, 532, 537, 584, 608, 610, 616], "ζ = 1/2": [67, 68, 74, 77, 80, 88, 93, 95, 103, 109, 111, 116, 122, 124, 139, 142, 152, 158, 169, 173, 199, 204, 210, 212, 221, 235, 246, 251, 259, 262, 267, 274, 274, 282, 290, 296, 320, 332, 333, 335, 353, 354, 356, 369, 400, 411, 443, 445, 480, 491, 501, 502, 511, 519, 529, 530, 593, 604, 613, 614]}, "(0, 0, ζ)": {"ζ = 0": [0, 0, 0, 70, 90, 96, 100, 106, 111, 114, 120, 121, 123, 129, 141, 144, 153, 154, 168, 190, 195, 208, 213, 219, 227, 233, 242, 256, 257, 263, 263, 266, 271, 272, 285, 310, 314, 322, 330, 334, 354, 367, 374, 379, 405, 413, 416, 446, 473, 486, 494, 508, 512, 516, 538, 539, 576, 595, 609, 613], "ζ = 1/4*": [28, 31, 51, 68, 82, 85, 96, 103, 104, 114, 118, 127, 129, 134, 139, 142, 154, 156, 170, 186, 193, 205, 208, 224, 228, 231, 243, 252, 253, 257, 262, 267, 279, 279, 286, 308, 313, 322, 329, 333, 357, 366, 375, 378, 402, 410, 425, 444, 475, 488, 491, 504, 513, 515, 537, 538, 580, 594, 610, 613], "ζ = 1/2": [54, 54, 60, 60, 78, 78, 97, 97, 106, 106, 123, 123, 130, 130, 142, 142, 157, 157, 178, 178, 196, 196, 217, 217, 229, 229, 245, 245, 253, 253, 265, 265, 283, 283, 296, 296, 319, 319, 329, 329, 363, 363, 377, 377, 404, 404, 438, 438, 482, 482, 494, 494, 513, 513, 538, 538, 588, 588, 612, 612]}}, "density_of_states": {"bin_width_cm-1": 40, "percent_of_modes": [0, 7, 12, 11, 5, 9, 10, 6, 10, 3, 4, 3, 9, 4, 3, 4]}, "mean_frequency_cm-1": 286, "mean_frequency_by_element_cm-1": {"Sr": 130, "Ca": 250, "La": 125, "Bi": 163, "O": 365}, "debye_temperature_of_the_mean_frequency_K": 548, "widest_gap_cm-1": 36, "branch_groups": [{"branches": 44, "range_cm-1": [0, 379], "kinetic_energy_percent": {"O": 47, "Sr": 14, "La": 13, "Ca": 13, "Bi": 13}}, {"branches": 4, "range_cm-1": [395, 453], "kinetic_energy_percent": {"O": 94}}, {"branches": 8, "range_cm-1": [470, 540], "kinetic_energy_percent": {"O": 96}}, {"branches": 4, "range_cm-1": [576, 618], "kinetic_energy_percent": {"O": 96}}], "zero_point_energy_meV_per_atom": 53.1, "vibrational_free_energy_meV_per_atom": {"50 K": 53, "100 K": 51, "200 K": 38, "298 K": 18, "600 K": -85, "1000 K": -277}, "vibrational_entropy_J_per_K_mol_atoms": {"50 K": 2.0, "100 K": 6.9, "200 K": 16.4, "298 K": 24.1, "600 K": 39.8, "1000 K": 52.2}, "isochoric_heat_capacity_J_per_K_mol_atoms": {"50 K": 4.3, "100 K": 10.1, "200 K": 17.4, "298 K": 20.8, "600 K": 23.7, "1000 K": 24.5}, "isochoric_specific_heat_at_298_K_J_per_g_K": 0.363, "mean_on_site_force_constant_N_per_m": {"Sr": 108, "Ca": 162, "La": 172, "Bi": 486, "O": 146}, "rms_displacement_along_one_axis_at_298_K_Å": {"Sr": 0.089, "Ca": 0.074, "La": 0.08, "Bi": 0.06, "O": 0.097}, "rms_displacement_along_one_axis_at_0_K_Å": {"Sr": 0.042, "Ca": 0.044, "La": 0.035, "Bi": 0.027, "O": 0.061}, "rms_displacement_by_axis_at_298_K_Å": {"Sr": {"a": 0.088, "b": 0.084, "c": 0.093}, "Ca": {"a": 0.075, "b": 0.073, "c": 0.077}, "La": {"a": 0.08, "b": 0.076, "c": 0.08}, "Bi": {"a": 0.061, "b": 0.059, "c": 0.06}, "O": {"a": 0.095, "b": 0.094, "c": 0.098}}}, "structure": {"cell": {"a": 5.848, "b": 6.068, "c": 10.244, "beta": 124.91}, "sites": [["Sr", "2a", 0, 0.2026, 0], ["Ca", "2a", 0.2636, 0.2455, 0.7499], ["La", "2a", 0.5267, 0.3075, 0.497], ["Bi", "2a", 0.7635, 0.2472, 0.2504], ["O", "2a", 0.1213, 0.2057, 0.4868], ["O", "2a", 0.4259, 0.301, 0.013], ["O", "2a", 0.5271, 0.0657, 0.3085], ["O", "2a", 0.632, 0.474, 0.8147], ["O", "2a", 0.8737, 0.0463, 0.6877], ["O", "2a", 0.9993, 0.4439, 0.201]], "relaxed_in": "r²SCAN", "starting_structure": "a calculated one from the Materials Project"}, "ground_state": {"method": "r²SCAN", "program": "dft", "energy_above_hull_meV_per_atom": 0, "magnetic_order": "none"}, "notes_on_the_results": {"notes": ["The zone's boundary is listed only where a wave doubles the cell. The softest mode there has 37% of its kinetic energy on Bi, 25% on La, 17% on O and 15% on Sr, and moves the atoms mostly along a. O moves furthest."]}, "run_times": {"this_property": ["r²SCAN single point (20 atoms, 64 k-points): 32 s on 4 vCPUs (AMD EPYC).", "r²SCAN single point, 270 runs: from 9 s (20 atoms, 64 k-points) to 40 s (40 atoms, 32 k-points) on 16 vCPUs, summing to 1.8 h.", "r²SCAN DFPT permittivity and Born charges with their ground state (20 atoms, 36 k-points, further k-points of its own for the field's response): 17 s on 16 vCPUs (Intel Xeon).", "phonopy, phonon spectrum and thermal properties from given force constants (20 atoms): 6 s on 4 vCPUs (AMD EPYC).", "phonopy, phonon density of states from given force constants (20 atoms): 3 s on 4 vCPUs (AMD EPYC).", "phonopy, phonon dispersion from given force constants (20 atoms): 2 s on 4 vCPUs (AMD EPYC).", "Together these used 28 vCPU-hours."]}}